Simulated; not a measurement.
{"formula": "Cs2TcF6", "space_group": "P-3m1", "property": "surface energy and band edges", "of": {"face": "(0 0 0 1)", "termination": "Cs, with 3 F at 0.41 Å beneath it as cut"}, "method": {"name": "r²SCAN on a slab, with HSE06 for the band edges that are marked so", "program": "dft", "known_error": "Magnets with a gap are untested, and on ten faces of other crystals ionisation energies were on average 0.8 eV too low in r²SCAN and 0.4 eV off in HSE06, and up to 1.7 and 1.1 too low."}, "notes": ["The slab was started in the crystal's magnetic order, and no other was tried at the face.", "The moments are sizes, for each element's outermost atoms, however deep those lie. Each is within a sphere whose radius is about 0.4 of its atom's shortest bond, so a change in that bond at the face changes the value by that alone.", "The cut breaks 17.7 Cs–F (3.14 Å) bonds per nm², for the two new faces together.", "The slab's atoms weren't shaken in DFT, so any distortion that orders the orbitals at the face may have been missed. In our tests with a U on six faces whose ions have a choice of orbitals, shaking lowered two surface energies, by 12 and 23%.", "The slab is bare and stoichiometric. A learned potential (PET-OMat) chose its cut and starting positions, from which r²SCAN relaxed it, with its middle held. A reconstruction may have been missed.", "The remaining notes are on the crystal's structure and ground state.", "r²SCAN can choose the wrong magnetic order, or give one to a crystal that really has none."], "caution": "Some of these results are doubtful; see the notes after them.", "structure": {"cell": {"a": 6.264, "c": 4.984}, "sites": [["Cs", "2d", "1/3", "2/3", 0.2972], ["Tc", "1a", 0, 0, 0], ["F", "6i", 0.1496, 0.8504, 0.7842]], "relaxed_in": "r²SCAN", "starting_structure": "a measured one from the Crystallography Open Database", "slab": {"atoms": 90, "thickness_A": 24.9, "surface_cell": {"a": 6.26, "b": 10.85, "gamma": 90.0}}}, "values": {"surface_energy_J_per_m2": 0.13, "ionisation_energy_eV": 5.37, "electron_affinity_eV": 2.49, "ionisation_energy_hse06_eV": 6.57, "electron_affinity_hse06_eV": 2.09, "gap_at_face_eV": 2.88, "tensile_surface_stress_averaged_over_directions_N_per_m": 0.0, "outer_atoms_move_out_from_slab_middle_A": {"Cs": -0.12}, "moment_within_spheres_of_topmost_atoms_μB": {"Tc": 1.72}, "their_moment_within_spheres_in_the_crystal_μB": {"Tc": 1.73}}, "ground_state": {"method": "r²SCAN", "program": "dft", "energy_above_hull_meV_per_atom": 0, "magnetic_order": "antiferromagnetic"}, "notes_on_the_results": {"notes": ["The face is weakly bound and r²SCAN lacks long-range dispersion forces, so its surface energy may be too low.", "The remaining notes are on the crystal's structure and ground state.", "An estimate puts this formula's other structure higher. It rests on a stored DFT result in the DFT code's r²SCAN.", "Without a U, the gap in r²SCAN of a compound with moments on an open d shell can be several times too narrow."]}, "run_times": {"this_property": ["The learned potential PET-OMat, first guess at the structure, which DFT may not use (18 atoms): 12 s on 4 vCPUs (AMD EPYC).", "The learned potential PET-OMat, screening and relaxations of candidate slabs, 4 runs: from 59 s (at most 96 atoms, 1 face) to 9.3 min (at most 96 atoms, 10 faces) on 16 vCPUs (AMD EPYC), summing to 15 min.", "r²SCAN relaxation in a fixed cell, 6 runs (spin-polarised, cell with vacuum): from 23 s (36 atoms, 4 k-points, 4 steps) to 58 s (54 atoms, 9 k-points, 4 steps) on 16 vCPUs (AMD EPYC), summing to 3.9 min.", "r²SCAN single point, 10 runs (spin-polarised): from 8 s (18 atoms, 45 k-points) to 64 s (90 atoms, 8 k-points, cell with vacuum) on 16 vCPUs (AMD EPYC), summing to 5.1 min.", "r²SCAN single point, 2 runs (spin-polarised): 27 s (18 atoms, 40 k-points) and 46 s (36 atoms, 4 k-points, cell with vacuum) on 4 vCPUs (AMD EPYC).", "r²SCAN single point with band energies, 3 runs (spin-polarised, cell with vacuum): from 88 s (54 atoms, 9 k-points, bands at 20 k-points) to 2.3 min (90 atoms, 8 k-points, bands at 14 k-points) on 16 vCPUs (AMD EPYC), summing to 5.4 min.", "r²SCAN single point with band energies (18 atoms, 30 k-points, bands at 1 k-point, spin-polarised): 19 s on 4 vCPUs (AMD EPYC).", "HSE06 single point with band energies (18 atoms, 30 k-points, bands at 4 k-points, spin-polarised): 53 s on 16 vCPUs (AMD EPYC).", "HSE06 single point, 3 runs (4 k-points, spin-polarised, cell with vacuum): from 67 s (36 atoms) to 2.7 min (54 atoms) on 16 vCPUs (AMD EPYC), summing to 5.1 min.", "Together these used 9.5 vCPU-hours.", "These runs were for 3 cuts of its faces together."]}}